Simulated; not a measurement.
{"formula": "C8H14AgNO5S", "space_group": "P-1", "property": "refractive index and optical absorption", "method": {"name": "r²SCAN+rVV10 by independent particles, moved to HSE06's gap, without excitons, local fields, phonons or spin–orbit coupling", "program": "dft", "known_error": "In our tests on three crystals of molecules or rare-gas atoms the refractive index was 6 to 9% too high, partly because their relaxed cells are denser than the measured ones."}, "notes": ["Local fields, which are strong in a molecule or a molecular ion, would lower the index most along its bonds, and can halve the birefringence, though they hardly changed a carbonate's.", "The onsets rest on HSE06's gap, which is too narrow in such crystals, and leave out excitons, which lower a real edge and so take back much of that error, or reverse it. In our two tests, that gap lay 0.3 and 0.4 eV above the measured edge of absorption.", "Coordinates of k are in the reciprocal axes of the conventional cell.", "The remaining notes are on the crystal's structure and ground state.", "r²SCAN+rVV10 puts Cu's and Ag's filled d levels too high, so such a compound's gap is typically 0.6 to 1.1 eV too narrow, and can close."], "caution": "The crystal's structure or ground state is in some doubt; see the notes after the results.", "structure": {"cell": {"a": 6.277, "b": 7.486, "c": 11.853, "alpha": 75.02, "beta": 90.34, "gamma": 88.11}, "sites": [["Ag", "2i", 0.0982, 0.0057, 0.1185], ["C", "2i", 0.0499, 0.2793, 0.2766], ["C", "2i", 0.0982, 0.7135, 0.5], ["C", "2i", 0.1092, 0.2171, 0.4869], ["C", "2i", 0.1539, 0.6475, 0.7102], ["C", "2i", 0.179, 0.7112, 0.382], ["C", "2i", 0.1786, 0.2145, 0.3763], ["C", "2i", 0.2254, 0.6466, 0.5991], ["C", "2i", 0.2529, 0.1468, 0.5912], ["O", "2i", 0.1936, 0.4664, 0.9276], ["O", "2i", 0.1532, 0.7322, 0.0876], ["O", "2i", 0.2906, 0.0663, 0.9105], ["O", "2i", 0.425, 0.725, 0.8552], ["O", "2i", 0.4835, 0.4373, 0.7976], ["N", "2i", 0.1278, 0.2655, 0.1676], ["H", "2i", 0.0721, 0.6397, 0.3366], ["H", "2i", 0.0556, 0.3597, 0.0995], ["H", "2i", 0.0283, 0.656, 0.0942], ["H", "2i", 0.1906, 0.8528, 0.3259], ["H", "2i", 0.1841, 0.0301, 0.6542], ["H", "2i", 0.2769, 0.2535, 0.6377], ["H", "2i", 0.2897, 0.2795, 0.1618], ["H", "2i", 0.3625, 0.9564, 0.8978], ["H", "2i", 0.2756, 0.6553, 0.1251], ["H", "2i", 0.3363, 0.6438, 0.3869], ["H", "2i", 0.3381, 0.1609, 0.3656], ["H", "2i", 0.3844, 0.5903, 0.5911], ["H", "2i", 0.4085, 0.1015, 0.5662], ["H", "2i", 0.37, 0.1731, 0.8713], ["S", "2i", 0.3272, 0.5633, 0.8315]], "relaxed_in": "r²SCAN+rVV10", "starting_structure": "a measured one from the Crystallography Open Database"}, "values": {"refractive_index_at_long_wavelengths": 1.74, "electronic_permittivity": 3.03, "refractive_index_at_589_nm": 1.78, "refractive_index_at_589_nm_by_polarisation": {"at 26° from b": 1.62, "at 26° from a": 1.82, "at 4° from c": 1.89}, "birefringence_at_long_wavelengths": 0.232, "birefringence_at_589_nm": 0.271, "abbe_number": 26, "onset_of_direct_absorption_at_1_per_μm_eV": 4.41, "onset_above_band_gap_eV": 0.1, "onset_of_direct_absorption_at_10_per_μm_eV": 4.5, "direct_absorption_at_589_nm_per_μm": 0, "efficiency_of_an_ideal_solar_cell_0.5_μm_thick_by_direct_absorption_percent": 0.0}, "ground_state": {"method": "r²SCAN+rVV10", "program": "dft", "energy_above_hull_meV_per_atom": 157, "magnetic_order": "none"}, "notes_on_the_results": {"notes": ["Every transition is moved up by 0.91 eV, which makes the least direct gap 4.33 eV, as in HSE06. The band gap in HSE06 is 4.31 eV, and without phonons nothing is absorbed between the two.", "The transition across r²SCAN+rVV10's least direct gap, at the zone-boundary point k = (0.5, 0.5, 0.5), is forbidden or nearly so: its Kane energy 2|p|²/m is under 0.01 eV. The first transition at that point whose mean Kane energy is 1 eV or more lies 0.41 eV higher.", "Some polarisation reaches 1 per μm at 4.39 eV, and at 4.77 eV all of them do, a spread of 0.38 eV. The first polarisation lies at 44° from c and the last at 36° from b, 80° apart.", "Up to 11 eV, the mean ε₂, smoothed by 0.1 eV, has peaks of 2.2 at 4.8 eV and 3.7 at 5.9 eV.", "The remaining notes are on the crystal's structure and ground state.", "The crystal's relaxation moved far from the starting structure.", "Its volume ends 9% smaller than in the measured structure from which it began. The calculation leaves out thermal and zero-point expansion."]}, "run_times": {"this_property": ["HSE06 single point with band energies (60 atoms, 12 k-points, bands at 6 k-points): 46 s on 16 vCPUs (Intel Xeon).", "r²SCAN+rVV10 single point with independent-particle optics (60 atoms, 36 k-points, 18-point k-mesh for the optics, 243 bands, k·p interpolation between the k-points): 99 s on 16 vCPUs (Intel Xeon).", "r²SCAN+rVV10 single point with independent-particle optics (60 atoms, 36 k-points, 1 k-point for the optics, 82 empty bands): 43 s on 16 vCPUs (Intel Xeon).", "Together these used 50 vCPU-minutes."]}}